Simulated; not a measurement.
{"formula": "BaMoO4", "space_group": "I4_1/a", "property": "relaxed structure and ground state", "method": {"name": "SCAN", "program": "VASP 6.6.1", "in_general": "The crystal is relaxed with density functional theory in VASP, a plane-wave PAW code, using SCAN, a meta-GGA functional, with spin. DFT starts from a learned potential's guess (PET-MAD or PET-OMat) where that lies near the starting structure, and from the starting structure too where the guess goes far. A few collinear magnetic orders are tried wherever a moment survives, and the relaxation keeps the starting symmetry unless such an order lowers it. All this is at 0 K, for perfectly ordered crystals, without zero-point energy, spin–orbit coupling, a Hubbard U or long-range dispersion forces. VASP gives the energies, forces and stresses, and our own optimiser moves the atoms and the cell, with the stress corrected for the finite cutoff."}, "structure": {"origin_choice": 2, "cell": {"a": 5.608, "c": 12.67}, "sites": [["Ba", "4a", 0, 0.25, 0.125], ["Mo", "4b", 0, 0.25, 0.625], ["O", "16f", 0.1232, 0.0193, 0.7032]], "relaxed_in": "SCAN", "starting_structure": "a measured one from the Crystallography Open Database", "before_relaxation": {"space_group": "I4_1/a", "origin_choice": 2, "cell": {"a": 5.585, "c": 12.829}, "sites": [["Ba", "4a", 0, 0.25, 0.125], ["Mo", "4b", 0, 0.25, 0.625], ["O", "16f", 0.1146, 0.0217, 0.7]]}}, "values": {"volume_Å3_per_atom": 16.6, "density_g_per_cm3": 4.96, "formation_energy_eV_per_atom": -2.78, "band_gap_eV": 4.49, "least_direct_gap_eV": 4.49, "magnetic_order": "none"}, "measured": ["Measured at 298 K: a = 5.585 Å and c = 12.829 Å (Nogueira et al., Journal of Applied Crystallography, 2013; COD 2300459). The relaxed volume is 0.4% smaller. In the measured cell, the relaxed fractional coordinates put every atom within 0.07 Å of its measured place."], "notes_on_the_results": {"notes": ["Relaxed BaMoO₄: space group I4_1/a, 12 atoms in the primitive cell, 16.60 Å³ per atom, 4.96 g/cm³", "Neighbours: Ba has 8 O (4 at 2.74 and 4 at 2.78 Å) [BaO₈ triangular dodecahedron]. Mo has 4 O at 1.77 Å [MoO₄ tetrahedron]. O has 1 Mo at 1.77 Å and 2 Ba at 2.74 and 2.78 Å. The shortest Ba–Mo distance is 3.97 Å.", "Formation energy: −2.780 eV per atom, from bcc Ba (space group Im-3m), bcc Mo (space group Im-3m) and O₂ molecules.", "Magnetism: no moments survive from a start with parallel spins.", "Band gap (SCAN): 4.49 eV, direct, at Γ."]}, "run_times": {"this_calculation": ["VASP, SCAN single point, 2 runs (12 atoms): 3.7 min (32 k-points, spin-polarised, light settings) and 5.2 min (128 k-points) on 4 vCPUs (AMD EPYC).", "The learned potential PET-OMat, finite-difference Hessian to precondition DFT's relaxation (12 atoms): 8 s on 4 vCPUs (AMD EPYC).", "VASP, SCAN relaxation (12 atoms, 32 k-points, 5 steps): 8.9 min on 4 vCPUs (AMD EPYC).", "VASP, SCAN single point with band energies (12 atoms, 4×4×4 k-mesh, bands at 47 k-points): 8.7 min on 4 vCPUs (AMD EPYC).", "Together these used 1.8 vCPU-hours."]}}